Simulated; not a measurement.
{"series": "dissociative adsorption, as the reaction changes (crystal: 3C-SiC; face: (001)-2×1; cover of the other sites: H; at the two atoms of one dimer (bare Si and bare Si))", "what_changes": "the reaction", "about": "These values are gathered from the members' own records, and the series may have further members that aren't given here. A pair of members is compared in the methods that have both. The methods disagree on it if two put it in opposite orders, each by more than any stated margin, and it's otherwise too close to tell if one is within that margin. Signs are counted likewise. A percentage is null where the mean size is within the margin. Agreement between methods doesn't show that they're right.", "quantities": [{"quantity": "the barrier from the lowest earlier minimum on the surface to the saddle, in eV", "methods_and_checks": ["Plane-wave PAW DFT on slabs in the DFT code, with no zero-point terms. A learned potential proposed the structures, r²SCAN+rVV10 converged them, and any other method is a single point on those. This sort of step missed our check against measurements. Against 3 measured activation energies of hydrides' and HCl's sticking on Si(001) and Ge(001), with zero-point terms added and the lowest of our mechanisms for each, r²SCAN+rVV10 was off by 0.33 eV on average (98% of their mean size), and too low in each. On the same structures the error was 0.26 eV (77%) in HSE06-D3(BJ), 0.21 eV (62%) in rev-vdW-DF2, 0.19 eV (57%) in RPBE. An apparent activation energy of sticking is only a rough measure of the saddle's energy from the gas. RPBE has no dispersion term, so can put a state that dispersion binds, as it does a large adsorbed molecule, far too high. The methods' agreement is therefore also counted without it."], "members": [{"member": "Al(CH₃)₃(g) → Al(CH₃)₂* + CH₃*", "note": "A path with no barrier was found."}, {"member": "AlCl₃(g) → AlCl₂* + Cl*", "note": "Its own record lists a doubt. Its path starts with one bond already parted, for which no saddle was located.", "r²SCAN+rVV10": 0.04, "HSE06-D3(BJ)": 0.03, "rev-vdW-DF2": 0.03, "RPBE": 0.01}, {"member": "B(CH₃)₃(g) → B(CH₃)₂* + CH₃*", "note": "Its value was withheld."}, {"member": "BH₃(g) → BH₂* + H*", "r²SCAN+rVV10": 0.19, "HSE06-D3(BJ)": 0.17, "rev-vdW-DF2": 0.21, "RPBE": 0.23}, {"member": "CH₃Cl(g) → CH₃* + Cl*", "r²SCAN+rVV10": 0.44, "HSE06-D3(BJ)": 0.65, "rev-vdW-DF2": 0.44, "RPBE": 0.46}, {"member": "C₃H₈(g) → CH(CH₃)₂* + H*", "note": "No path was found."}, {"member": "GeH₄(g) → GeH₃* + H*", "r²SCAN+rVV10": 0.2, "HSE06-D3(BJ)": 0.18, "rev-vdW-DF2": 0.19, "RPBE": 0.27}, {"member": "H₂O(g) → OH* + H*", "r²SCAN+rVV10": 0.34, "HSE06-D3(BJ)": 0.39, "rev-vdW-DF2": 0.35, "RPBE": 0.34}, {"member": "NH₃(g) → NH₂* + H*", "r²SCAN+rVV10": 0.8, "HSE06-D3(BJ)": 0.87, "rev-vdW-DF2": 0.79, "RPBE": 0.78}, {"member": "PH₃(g) → PH₂* + H*", "r²SCAN+rVV10": 0.4, "HSE06-D3(BJ)": 0.45, "rev-vdW-DF2": 0.39, "RPBE": 0.39}, {"member": "SiCl₃CH₃(g) → SiCl₂CH₃* + Cl*", "r²SCAN+rVV10": 0.15, "HSE06-D3(BJ)": 0.12, "rev-vdW-DF2": 0.16, "RPBE": 0.28}, {"member": "SiCl₄(g) → SiCl₃* + Cl*", "r²SCAN+rVV10": 0.17, "HSE06-D3(BJ)": 0.12, "rev-vdW-DF2": 0.17, "RPBE": 0.34}, {"member": "SiF₄(g) → SiF₃* + F*", "r²SCAN+rVV10": 0.11, "HSE06-D3(BJ)": 0.1, "rev-vdW-DF2": 0.17, "RPBE": 0.34}, {"member": "SiHCl₃(g) → SiCl₃* + H*", "r²SCAN+rVV10": 0.4, "HSE06-D3(BJ)": 0.43, "rev-vdW-DF2": 0.4, "RPBE": 0.42}, {"member": "SiHCl₃(g) → SiHCl₂* + Cl*", "r²SCAN+rVV10": 0.03, "HSE06-D3(BJ)": -0.01, "rev-vdW-DF2": 0.04, "RPBE": 0.09}, {"member": "SiH₂Cl₂(g) → SiHCl₂* + H*", "note": "Its own record lists a doubt.", "r²SCAN+rVV10": 0.13, "HSE06-D3(BJ)": 0.08, "rev-vdW-DF2": 0.18, "RPBE": 0.24}, {"member": "SiH₂Cl₂(g) → SiH₂Cl* + Cl*", "note": "A path with no barrier was found."}, {"member": "SiH₃CH₃(g) → SiH₂CH₃* + H*", "r²SCAN+rVV10": 0.19, "HSE06-D3(BJ)": 0.17, "rev-vdW-DF2": 0.2, "RPBE": 0.26}, {"member": "SiH₃Cl(g) → SiH₃* + Cl*", "note": "A path with no barrier was found."}, {"member": "SiH₄(g) → SiH₃* + H*", "r²SCAN+rVV10": 0.14, "HSE06-D3(BJ)": 0.13, "rev-vdW-DF2": 0.17, "RPBE": 0.2}, {"member": "Si₂H₆(g) → SiH₃* + SiH₃*", "note": "No path was found."}], "agreement": {"margin": 0.03, "all methods but RPBE": {"on_each_member's_sign": {"agree": 13, "disagree": 0, "too_close_to_tell": 2}, "on_each_pair's_order": {"agree": 79, "disagree": 0, "too_close_to_tell": 26}}, "all methods": {"on_each_member's_sign": {"agree": 13, "disagree": 0, "too_close_to_tell": 2}, "on_each_pair's_order": {"agree": 73, "disagree": 10, "too_close_to_tell": 22}}, "HSE06-D3(BJ) against r²SCAN+rVV10": {"on_each_member's_sign": {"agree": 13, "disagree": 0, "too_close_to_tell": 2}, "on_each_pair's_order": {"agree": 88, "disagree": 0, "too_close_to_tell": 17}, "mean_difference": 0.01, "mean_absolute_difference_as_percent_of_the_mean_size": 18.0, "mean_absolute_difference_in_changes_between_members_as_percent_of_their_mean_size": 31.6}, "rev-vdW-DF2 against r²SCAN+rVV10": {"on_each_member's_sign": {"agree": 13, "disagree": 0, "too_close_to_tell": 2}, "on_each_pair's_order": {"agree": 79, "disagree": 0, "too_close_to_tell": 26}, "mean_difference": 0.0107, "mean_absolute_difference_as_percent_of_the_mean_size": 6.4, "mean_absolute_difference_in_changes_between_members_as_percent_of_their_mean_size": 11.1}, "RPBE against r²SCAN+rVV10": {"on_each_member's_sign": {"agree": 13, "disagree": 0, "too_close_to_tell": 2}, "on_each_pair's_order": {"agree": 76, "disagree": 5, "too_close_to_tell": 24}, "mean_difference": 0.0613, "mean_absolute_difference_as_percent_of_the_mean_size": 27.9, "mean_absolute_difference_in_changes_between_members_as_percent_of_their_mean_size": 39.6}}}, {"quantity": "the largest rise on the whole way from the reactants to the products, any desorption included, in eV", "methods_and_checks": ["Plane-wave PAW DFT on slabs in the DFT code, with no zero-point terms. A learned potential proposed the structures, r²SCAN+rVV10 converged them, and any other method is a single point on those. This sort of step missed our check against measurements. Against 3 measured activation energies of hydrides' and HCl's sticking on Si(001) and Ge(001), with zero-point terms added and the lowest of our mechanisms for each, r²SCAN+rVV10 was off by 0.33 eV on average (98% of their mean size), and too low in each. On the same structures the error was 0.26 eV (77%) in HSE06-D3(BJ), 0.21 eV (62%) in rev-vdW-DF2, 0.19 eV (57%) in RPBE. An apparent activation energy of sticking is only a rough measure of the saddle's energy from the gas. RPBE has no dispersion term, so can put a state that dispersion binds, as it does a large adsorbed molecule, far too high. The methods' agreement is therefore also counted without it."], "members": [{"member": "Al(CH₃)₃(g) → Al(CH₃)₂* + CH₃*", "note": "A path with no barrier was found. The rise from the adsorbed complex is unknown."}, {"member": "AlCl₃(g) → AlCl₂* + Cl*", "note": "Its own record lists a doubt. Its path starts with one bond already parted, for which no saddle was located.", "r²SCAN+rVV10": 0.04, "HSE06-D3(BJ)": 0.03, "rev-vdW-DF2": 0.03, "RPBE": 0.01}, {"member": "B(CH₃)₃(g) → B(CH₃)₂* + CH₃*", "note": "Its value was withheld."}, {"member": "BH₃(g) → BH₂* + H*", "r²SCAN+rVV10": 0.19, "HSE06-D3(BJ)": 0.17, "rev-vdW-DF2": 0.21, "RPBE": 0.23}, {"member": "CH₃Cl(g) → CH₃* + Cl*", "r²SCAN+rVV10": 0.44, "HSE06-D3(BJ)": 0.65, "rev-vdW-DF2": 0.44, "RPBE": 0.46}, {"member": "C₃H₈(g) → CH(CH₃)₂* + H*", "note": "No path was found."}, {"member": "GeH₄(g) → GeH₃* + H*", "r²SCAN+rVV10": 0.2, "HSE06-D3(BJ)": 0.18, "rev-vdW-DF2": 0.19, "RPBE": 0.31}, {"member": "H₂O(g) → OH* + H*", "r²SCAN+rVV10": 0.34, "HSE06-D3(BJ)": 0.39, "rev-vdW-DF2": 0.35, "RPBE": 0.34}, {"member": "NH₃(g) → NH₂* + H*", "r²SCAN+rVV10": 0.8, "HSE06-D3(BJ)": 0.87, "rev-vdW-DF2": 0.79, "RPBE": 0.78}, {"member": "PH₃(g) → PH₂* + H*", "r²SCAN+rVV10": 0.4, "HSE06-D3(BJ)": 0.45, "rev-vdW-DF2": 0.39, "RPBE": 0.39}, {"member": "SiCl₃CH₃(g) → SiCl₂CH₃* + Cl*", "r²SCAN+rVV10": 0.15, "HSE06-D3(BJ)": 0.12, "rev-vdW-DF2": 0.16, "RPBE": 0.6}, {"member": "SiCl₄(g) → SiCl₃* + Cl*", "r²SCAN+rVV10": 0.17, "HSE06-D3(BJ)": 0.12, "rev-vdW-DF2": 0.17, "RPBE": 0.69}, {"member": "SiF₄(g) → SiF₃* + F*", "r²SCAN+rVV10": 0.11, "HSE06-D3(BJ)": 0.1, "rev-vdW-DF2": 0.17, "RPBE": 0.5}, {"member": "SiHCl₃(g) → SiCl₃* + H*", "r²SCAN+rVV10": 0.4, "HSE06-D3(BJ)": 0.43, "rev-vdW-DF2": 0.4, "RPBE": 0.71}, {"member": "SiHCl₃(g) → SiHCl₂* + Cl*", "r²SCAN+rVV10": 0.03, "HSE06-D3(BJ)": 0.0, "rev-vdW-DF2": 0.04, "RPBE": 0.38}, {"member": "SiH₂Cl₂(g) → SiHCl₂* + H*", "note": "Its own record lists a doubt.", "r²SCAN+rVV10": 0.13, "HSE06-D3(BJ)": 0.08, "rev-vdW-DF2": 0.18, "RPBE": 0.45}, {"member": "SiH₂Cl₂(g) → SiH₂Cl* + Cl*", "note": "A path with no barrier was found. The rise from the adsorbed complex is unknown."}, {"member": "SiH₃CH₃(g) → SiH₂CH₃* + H*", "r²SCAN+rVV10": 0.19, "HSE06-D3(BJ)": 0.17, "rev-vdW-DF2": 0.2, "RPBE": 0.26}, {"member": "SiH₃Cl(g) → SiH₃* + Cl*", "note": "A path with no barrier was found. The rise from the adsorbed complex is unknown."}, {"member": "SiH₄(g) → SiH₃* + H*", "r²SCAN+rVV10": 0.14, "HSE06-D3(BJ)": 0.13, "rev-vdW-DF2": 0.17, "RPBE": 0.27}, {"member": "Si₂H₆(g) → SiH₃* + SiH₃*", "note": "No path was found."}], "agreement": {"margin": 0.03, "all methods but RPBE": {"on_each_member's_sign": {"agree": 13, "disagree": 0, "too_close_to_tell": 2}, "on_each_pair's_order": {"agree": 79, "disagree": 0, "too_close_to_tell": 26}}, "all methods": {"on_each_member's_sign": {"agree": 13, "disagree": 0, "too_close_to_tell": 2}, "on_each_pair's_order": {"agree": 54, "disagree": 31, "too_close_to_tell": 20}}, "HSE06-D3(BJ) against r²SCAN+rVV10": {"on_each_member's_sign": {"agree": 13, "disagree": 0, "too_close_to_tell": 2}, "on_each_pair's_order": {"agree": 88, "disagree": 0, "too_close_to_tell": 17}, "mean_difference": 0.0107, "mean_absolute_difference_as_percent_of_the_mean_size": 17.7, "mean_absolute_difference_in_changes_between_members_as_percent_of_their_mean_size": 31.2}, "rev-vdW-DF2 against r²SCAN+rVV10": {"on_each_member's_sign": {"agree": 13, "disagree": 0, "too_close_to_tell": 2}, "on_each_pair's_order": {"agree": 79, "disagree": 0, "too_close_to_tell": 26}, "mean_difference": 0.0107, "mean_absolute_difference_as_percent_of_the_mean_size": 6.4, "mean_absolute_difference_in_changes_between_members_as_percent_of_their_mean_size": 11.1}, "RPBE against r²SCAN+rVV10": {"on_each_member's_sign": {"agree": 13, "disagree": 0, "too_close_to_tell": 2}, "on_each_pair's_order": {"agree": 58, "disagree": 27, "too_close_to_tell": 20}, "mean_difference": 0.177, "mean_absolute_difference_as_percent_of_the_mean_size": 74.3, "mean_absolute_difference_in_changes_between_members_as_percent_of_their_mean_size": 104.8}}}, {"quantity": "the saddle's energy from the gas, in eV", "methods_and_checks": ["Plane-wave PAW DFT on slabs in the DFT code, with no zero-point terms. A learned potential proposed the structures, r²SCAN+rVV10 converged them, and any other method is a single point on those. This sort of step missed our check against measurements. Against 3 measured activation energies of hydrides' and HCl's sticking on Si(001) and Ge(001), with zero-point terms added and the lowest of our mechanisms for each, r²SCAN+rVV10 was off by 0.33 eV on average (98% of their mean size), and too low in each. On the same structures the error was 0.26 eV (77%) in HSE06-D3(BJ), 0.21 eV (62%) in rev-vdW-DF2, 0.19 eV (57%) in RPBE. An apparent activation energy of sticking is only a rough measure of the saddle's energy from the gas. RPBE has no dispersion term, so can put a state that dispersion binds, as it does a large adsorbed molecule, far too high. The methods' agreement is therefore also counted without it."], "members": [{"member": "Al(CH₃)₃(g) → Al(CH₃)₂* + CH₃*", "note": "A path with no barrier was found."}, {"member": "AlCl₃(g) → AlCl₂* + Cl*", "note": "Its own record lists a doubt. Its path starts with one bond already parted, for which no saddle was located.", "r²SCAN+rVV10": -2.77, "HSE06-D3(BJ)": -3.19, "rev-vdW-DF2": -2.55, "RPBE": -1.69}, {"member": "B(CH₃)₃(g) → B(CH₃)₂* + CH₃*", "note": "Its value was withheld."}, {"member": "BH₃(g) → BH₂* + H*", "r²SCAN+rVV10": -1.63, "HSE06-D3(BJ)": -1.75, "rev-vdW-DF2": -1.49, "RPBE": -1.13}, {"member": "CH₃Cl(g) → CH₃* + Cl*", "r²SCAN+rVV10": -0.29, "HSE06-D3(BJ)": -0.2, "rev-vdW-DF2": -0.21, "RPBE": 0.39}, {"member": "C₃H₈(g) → CH(CH₃)₂* + H*", "note": "No path was found."}, {"member": "GeH₄(g) → GeH₃* + H*", "r²SCAN+rVV10": -0.33, "HSE06-D3(BJ)": -0.53, "rev-vdW-DF2": -0.26, "RPBE": 0.31}, {"member": "H₂O(g) → OH* + H*", "r²SCAN+rVV10": -0.95, "HSE06-D3(BJ)": -0.91, "rev-vdW-DF2": -0.76, "RPBE": -0.31}, {"member": "NH₃(g) → NH₂* + H*", "r²SCAN+rVV10": -0.98, "HSE06-D3(BJ)": -1.01, "rev-vdW-DF2": -0.8, "RPBE": -0.3}, {"member": "PH₃(g) → PH₂* + H*", "r²SCAN+rVV10": -0.79, "HSE06-D3(BJ)": -0.94, "rev-vdW-DF2": -0.63, "RPBE": -0.1}, {"member": "SiCl₃CH₃(g) → SiCl₂CH₃* + Cl*", "r²SCAN+rVV10": -0.39, "HSE06-D3(BJ)": -0.67, "rev-vdW-DF2": -0.35, "RPBE": 0.6}, {"member": "SiCl₄(g) → SiCl₃* + Cl*", "r²SCAN+rVV10": -0.25, "HSE06-D3(BJ)": -0.53, "rev-vdW-DF2": -0.23, "RPBE": 0.69}, {"member": "SiF₄(g) → SiF₃* + F*", "r²SCAN+rVV10": -0.21, "HSE06-D3(BJ)": -0.28, "rev-vdW-DF2": -0.07, "RPBE": 0.5}, {"member": "SiHCl₃(g) → SiCl₃* + H*", "r²SCAN+rVV10": -0.11, "HSE06-D3(BJ)": -0.33, "rev-vdW-DF2": -0.06, "RPBE": 0.71}, {"member": "SiHCl₃(g) → SiHCl₂* + Cl*", "r²SCAN+rVV10": -0.48, "HSE06-D3(BJ)": -0.77, "rev-vdW-DF2": -0.42, "RPBE": 0.38}, {"member": "SiH₂Cl₂(g) → SiHCl₂* + H*", "note": "Its own record lists a doubt.", "r²SCAN+rVV10": -0.4, "HSE06-D3(BJ)": -0.66, "rev-vdW-DF2": -0.27, "RPBE": 0.45}, {"member": "SiH₂Cl₂(g) → SiH₂Cl* + Cl*", "note": "A path with no barrier was found."}, {"member": "SiH₃CH₃(g) → SiH₂CH₃* + H*", "r²SCAN+rVV10": -0.51, "HSE06-D3(BJ)": -0.72, "rev-vdW-DF2": -0.41, "RPBE": 0.25}, {"member": "SiH₃Cl(g) → SiH₃* + Cl*", "note": "A path with no barrier was found."}, {"member": "SiH₄(g) → SiH₃* + H*", "r²SCAN+rVV10": -0.38, "HSE06-D3(BJ)": -0.58, "rev-vdW-DF2": -0.27, "RPBE": 0.27}, {"member": "Si₂H₆(g) → SiH₃* + SiH₃*", "note": "No path was found."}], "agreement": {"margin": 0.03, "all methods but RPBE": {"on_each_member's_sign": {"agree": 15, "disagree": 0}, "on_each_pair's_order": {"agree": 92, "disagree": 4, "too_close_to_tell": 9}}, "all methods": {"on_each_member's_sign": {"agree": 5, "disagree": 10}, "on_each_pair's_order": {"agree": 82, "disagree": 16, "too_close_to_tell": 7}}, "HSE06-D3(BJ) against r²SCAN+rVV10": {"on_each_member's_sign": {"agree": 15, "disagree": 0}, "on_each_pair's_order": {"agree": 94, "disagree": 4, "too_close_to_tell": 7}, "mean_difference": -0.173, "mean_absolute_difference_as_percent_of_the_mean_size": 27.3, "mean_absolute_difference_in_changes_between_members_as_percent_of_their_mean_size": 23.4}, "rev-vdW-DF2 against r²SCAN+rVV10": {"on_each_member's_sign": {"agree": 15, "disagree": 0}, "on_each_pair's_order": {"agree": 95, "disagree": 0, "too_close_to_tell": 10}, "mean_difference": 0.113, "mean_absolute_difference_as_percent_of_the_mean_size": 16.1, "mean_absolute_difference_in_changes_between_members_as_percent_of_their_mean_size": 10.6}, "RPBE against r²SCAN+rVV10": {"on_each_member's_sign": {"agree": 5, "disagree": 10}, "on_each_pair's_order": {"agree": 89, "disagree": 8, "too_close_to_tell": 8}, "mean_difference": 0.766, "mean_absolute_difference_as_percent_of_the_mean_size": 109.7, "mean_absolute_difference_in_changes_between_members_as_percent_of_their_mean_size": 26.6}}}, {"quantity": "the adsorption energy, in eV", "methods_and_checks": ["Plane-wave PAW DFT on slabs in the DFT code, with no zero-point terms. A learned potential proposed the structures, r²SCAN+rVV10 converged them, and any other method is a single point on those. This sort of step missed our check against measurements. Against 3 measured activation energies of hydrides' and HCl's sticking on Si(001) and Ge(001), with zero-point terms added and the lowest of our mechanisms for each, r²SCAN+rVV10 was off by 0.33 eV on average (98% of their mean size), and too low in each. On the same structures the error was 0.26 eV (77%) in HSE06-D3(BJ), 0.21 eV (62%) in rev-vdW-DF2, 0.19 eV (57%) in RPBE. An apparent activation energy of sticking is only a rough measure of the saddle's energy from the gas. RPBE has no dispersion term, so can put a state that dispersion binds, as it does a large adsorbed molecule, far too high. The methods' agreement is therefore also counted without it."], "members": [{"member": "Al(CH₃)₃(g) → Al(CH₃)₂* + CH₃*", "r²SCAN+rVV10": -1.22, "HSE06-D3(BJ)": -1.43, "rev-vdW-DF2": -1.02, "RPBE": -0.09}, {"member": "B(CH₃)₃(g) → B(CH₃)₂* + CH₃*", "note": "Its own record lists a doubt.", "r²SCAN+rVV10": -0.55, "HSE06-D3(BJ)": -0.73, "rev-vdW-DF2": -0.53, "RPBE": 0.41}, {"member": "BH₃(g) → BH₂* + H*", "r²SCAN+rVV10": -1.82, "HSE06-D3(BJ)": -1.91, "rev-vdW-DF2": -1.7, "RPBE": -1.35}, {"member": "CH₃Cl(g) → CH₃* + Cl*", "r²SCAN+rVV10": -0.73, "HSE06-D3(BJ)": -0.85, "rev-vdW-DF2": -0.65, "RPBE": -0.07}, {"member": "C₃H₈(g) → CH(CH₃)₂* + H*", "r²SCAN+rVV10": -0.37, "HSE06-D3(BJ)": -0.45, "rev-vdW-DF2": -0.35, "RPBE": 0.24}, {"member": "GeH₄(g) → GeH₃* + H*", "r²SCAN+rVV10": -0.53, "HSE06-D3(BJ)": -0.71, "rev-vdW-DF2": -0.46, "RPBE": 0.04}, {"member": "H₂O(g) → OH* + H*", "r²SCAN+rVV10": -1.29, "HSE06-D3(BJ)": -1.3, "rev-vdW-DF2": -1.1, "RPBE": -0.64}, {"member": "NH₃(g) → NH₂* + H*", "r²SCAN+rVV10": -1.79, "HSE06-D3(BJ)": -1.88, "rev-vdW-DF2": -1.59, "RPBE": -1.09}, {"member": "PH₃(g) → PH₂* + H*", "r²SCAN+rVV10": -1.19, "HSE06-D3(BJ)": -1.39, "rev-vdW-DF2": -1.02, "RPBE": -0.49}, {"member": "SiCl₃CH₃(g) → SiCl₂CH₃* + Cl*", "r²SCAN+rVV10": -0.55, "HSE06-D3(BJ)": -0.79, "rev-vdW-DF2": -0.51, "RPBE": 0.32}, {"member": "SiCl₄(g) → SiCl₃* + Cl*", "r²SCAN+rVV10": -0.42, "HSE06-D3(BJ)": -0.65, "rev-vdW-DF2": -0.4, "RPBE": 0.35}, {"member": "SiF₄(g) → SiF₃* + F*", "r²SCAN+rVV10": -0.32, "HSE06-D3(BJ)": -0.37, "rev-vdW-DF2": -0.24, "RPBE": 0.16}, {"member": "SiHCl₃(g) → SiCl₃* + H*", "r²SCAN+rVV10": -0.51, "HSE06-D3(BJ)": -0.76, "rev-vdW-DF2": -0.47, "RPBE": 0.29}, {"member": "SiHCl₃(g) → SiHCl₂* + Cl*", "r²SCAN+rVV10": -0.51, "HSE06-D3(BJ)": -0.77, "rev-vdW-DF2": -0.47, "RPBE": 0.29}, {"member": "SiH₂Cl₂(g) → SiHCl₂* + H*", "note": "Its own record lists a doubt.", "r²SCAN+rVV10": -0.53, "HSE06-D3(BJ)": -0.74, "rev-vdW-DF2": -0.46, "RPBE": 0.22}, {"member": "SiH₂Cl₂(g) → SiH₂Cl* + Cl*", "r²SCAN+rVV10": -0.53, "HSE06-D3(BJ)": -0.77, "rev-vdW-DF2": -0.48, "RPBE": 0.26}, {"member": "SiH₃CH₃(g) → SiH₂CH₃* + H*", "r²SCAN+rVV10": -0.7, "HSE06-D3(BJ)": -0.89, "rev-vdW-DF2": -0.61, "RPBE": -0.01}, {"member": "SiH₃Cl(g) → SiH₃* + Cl*", "r²SCAN+rVV10": -0.6, "HSE06-D3(BJ)": -0.83, "rev-vdW-DF2": -0.54, "RPBE": 0.12}, {"member": "SiH₄(g) → SiH₃* + H*", "r²SCAN+rVV10": -0.52, "HSE06-D3(BJ)": -0.7, "rev-vdW-DF2": -0.44, "RPBE": 0.07}, {"member": "Si₂H₆(g) → SiH₃* + SiH₃*", "r²SCAN+rVV10": -0.65, "HSE06-D3(BJ)": -0.89, "rev-vdW-DF2": -0.59, "RPBE": 0.08}], "agreement": {"margin": 0.03, "all methods but RPBE": {"on_each_member's_sign": {"agree": 20, "disagree": 0}, "on_each_pair's_order": {"agree": 152, "disagree": 6, "too_close_to_tell": 32}}, "all methods": {"on_each_member's_sign": {"agree": 6, "disagree": 13, "too_close_to_tell": 1}, "on_each_pair's_order": {"agree": 130, "disagree": 38, "too_close_to_tell": 22}}, "HSE06-D3(BJ) against r²SCAN+rVV10": {"on_each_member's_sign": {"agree": 20, "disagree": 0}, "on_each_pair's_order": {"agree": 154, "disagree": 4, "too_close_to_tell": 32}, "mean_difference": -0.174, "mean_absolute_difference_as_percent_of_the_mean_size": 22.7, "mean_absolute_difference_in_changes_between_members_as_percent_of_their_mean_size": 18.2}, "rev-vdW-DF2 against r²SCAN+rVV10": {"on_each_member's_sign": {"agree": 20, "disagree": 0}, "on_each_pair's_order": {"agree": 160, "disagree": 0, "too_close_to_tell": 30}, "mean_difference": 0.085, "mean_absolute_difference_as_percent_of_the_mean_size": 11.1, "mean_absolute_difference_in_changes_between_members_as_percent_of_their_mean_size": 14.4}, "RPBE against r²SCAN+rVV10": {"on_each_member's_sign": {"agree": 6, "disagree": 13, "too_close_to_tell": 1}, "on_each_pair's_order": {"agree": 137, "disagree": 19, "too_close_to_tell": 34}, "mean_difference": 0.722, "mean_absolute_difference_as_percent_of_the_mean_size": 94.2, "mean_absolute_difference_in_changes_between_members_as_percent_of_their_mean_size": 37.6}}}, {"quantity": "the reaction energy, in eV", "methods_and_checks": ["Plane-wave PAW DFT on slabs in the DFT code, with no zero-point terms. A learned potential proposed the structures, r²SCAN+rVV10 converged them, and any other method is a single point on those. This sort of step missed our check against measurements. Against 3 measured activation energies of hydrides' and HCl's sticking on Si(001) and Ge(001), with zero-point terms added and the lowest of our mechanisms for each, r²SCAN+rVV10 was off by 0.33 eV on average (98% of their mean size), and too low in each. On the same structures the error was 0.26 eV (77%) in HSE06-D3(BJ), 0.21 eV (62%) in rev-vdW-DF2, 0.19 eV (57%) in RPBE. An apparent activation energy of sticking is only a rough measure of the saddle's energy from the gas. RPBE has no dispersion term, so can put a state that dispersion binds, as it does a large adsorbed molecule, far too high. The methods' agreement is therefore also counted without it."], "members": [{"member": "Al(CH₃)₃(g) → Al(CH₃)₂* + CH₃*", "r²SCAN+rVV10": -3.38, "HSE06-D3(BJ)": -3.72, "rev-vdW-DF2": -3.07, "RPBE": -2.11}, {"member": "AlCl₃(g) → AlCl₂* + Cl*", "note": "Its own record lists a doubt.", "r²SCAN+rVV10": -2.9, "HSE06-D3(BJ)": -3.34, "rev-vdW-DF2": -2.65, "RPBE": -1.74}, {"member": "B(CH₃)₃(g) → B(CH₃)₂* + CH₃*", "note": "Its own record lists a doubt.", "r²SCAN+rVV10": -2.72, "HSE06-D3(BJ)": -2.94, "rev-vdW-DF2": -2.4, "RPBE": -1.4}, {"member": "BH₃(g) → BH₂* + H*", "r²SCAN+rVV10": -3.58, "HSE06-D3(BJ)": -3.67, "rev-vdW-DF2": -3.3, "RPBE": -2.79}, {"member": "CH₃Cl(g) → CH₃* + Cl*", "r²SCAN+rVV10": -4.64, "HSE06-D3(BJ)": -4.8, "rev-vdW-DF2": -4.2, "RPBE": -3.49}, {"member": "C₃H₈(g) → CH(CH₃)₂* + H*", "r²SCAN+rVV10": -2.69, "HSE06-D3(BJ)": -2.86, "rev-vdW-DF2": -2.38, "RPBE": -1.46}, {"member": "GeH₄(g) → GeH₃* + H*", "r²SCAN+rVV10": -3.22, "HSE06-D3(BJ)": -3.48, "rev-vdW-DF2": -2.92, "RPBE": -2.37}, {"member": "H₂O(g) → OH* + H*", "r²SCAN+rVV10": -4.0, "HSE06-D3(BJ)": -3.98, "rev-vdW-DF2": -3.6, "RPBE": -3.16}, {"member": "NH₃(g) → NH₂* + H*", "r²SCAN+rVV10": -3.5, "HSE06-D3(BJ)": -3.56, "rev-vdW-DF2": -3.15, "RPBE": -2.66}, {"member": "PH₃(g) → PH₂* + H*", "r²SCAN+rVV10": -3.26, "HSE06-D3(BJ)": -3.49, "rev-vdW-DF2": -2.95, "RPBE": -2.41}, {"member": "SiCl₃CH₃(g) → SiCl₂CH₃* + Cl*", "r²SCAN+rVV10": -2.81, "HSE06-D3(BJ)": -3.23, "rev-vdW-DF2": -2.55, "RPBE": -1.36}, {"member": "SiCl₄(g) → SiCl₃* + Cl*", "r²SCAN+rVV10": -2.87, "HSE06-D3(BJ)": -3.32, "rev-vdW-DF2": -2.63, "RPBE": -1.47}, {"member": "SiF₄(g) → SiF₃* + F*", "r²SCAN+rVV10": -2.84, "HSE06-D3(BJ)": -3.02, "rev-vdW-DF2": -2.55, "RPBE": -1.94}, {"member": "SiHCl₃(g) → SiCl₃* + H*", "r²SCAN+rVV10": -3.04, "HSE06-D3(BJ)": -3.4, "rev-vdW-DF2": -2.78, "RPBE": -1.85}, {"member": "SiHCl₃(g) → SiHCl₂* + Cl*", "r²SCAN+rVV10": -2.95, "HSE06-D3(BJ)": -3.38, "rev-vdW-DF2": -2.68, "RPBE": -1.65}, {"member": "SiH₂Cl₂(g) → SiHCl₂* + H*", "note": "Its own record lists a doubt.", "r²SCAN+rVV10": -3.14, "HSE06-D3(BJ)": -3.48, "rev-vdW-DF2": -2.86, "RPBE": -2.07}, {"member": "SiH₂Cl₂(g) → SiH₂Cl* + Cl*", "r²SCAN+rVV10": -2.97, "HSE06-D3(BJ)": -3.36, "rev-vdW-DF2": -2.69, "RPBE": -1.82}, {"member": "SiH₃CH₃(g) → SiH₂CH₃* + H*", "r²SCAN+rVV10": -3.13, "HSE06-D3(BJ)": -3.41, "rev-vdW-DF2": -2.84, "RPBE": -2.2}, {"member": "SiH₃Cl(g) → SiH₃* + Cl*", "r²SCAN+rVV10": -3.1, "HSE06-D3(BJ)": -3.44, "rev-vdW-DF2": -2.81, "RPBE": -2.04}, {"member": "SiH₄(g) → SiH₃* + H*", "r²SCAN+rVV10": -3.08, "HSE06-D3(BJ)": -3.34, "rev-vdW-DF2": -2.78, "RPBE": -2.26}, {"member": "Si₂H₆(g) → SiH₃* + SiH₃*", "r²SCAN+rVV10": -3.04, "HSE06-D3(BJ)": -3.45, "rev-vdW-DF2": -2.76, "RPBE": -1.83}], "agreement": {"margin": 0.03, "all methods but RPBE": {"on_each_member's_sign": {"agree": 21, "disagree": 0}, "on_each_pair's_order": {"agree": 180, "disagree": 6, "too_close_to_tell": 24}}, "all methods": {"on_each_member's_sign": {"agree": 21, "disagree": 0}, "on_each_pair's_order": {"agree": 163, "disagree": 25, "too_close_to_tell": 22}}, "HSE06-D3(BJ) against r²SCAN+rVV10": {"on_each_member's_sign": {"agree": 21, "disagree": 0}, "on_each_pair's_order": {"agree": 182, "disagree": 6, "too_close_to_tell": 22}, "mean_difference": -0.277, "mean_absolute_difference_as_percent_of_the_mean_size": 8.7, "mean_absolute_difference_in_changes_between_members_as_percent_of_their_mean_size": 33.6}, "rev-vdW-DF2 against r²SCAN+rVV10": {"on_each_member's_sign": {"agree": 21, "disagree": 0}, "on_each_pair's_order": {"agree": 196, "disagree": 0, "too_close_to_tell": 14}, "mean_difference": 0.3, "mean_absolute_difference_as_percent_of_the_mean_size": 9.4, "mean_absolute_difference_in_changes_between_members_as_percent_of_their_mean_size": 10.5}, "RPBE against r²SCAN+rVV10": {"on_each_member's_sign": {"agree": 21, "disagree": 0}, "on_each_pair's_order": {"agree": 183, "disagree": 14, "too_close_to_tell": 13}, "mean_difference": 1.08, "mean_absolute_difference_as_percent_of_the_mean_size": 34.1, "mean_absolute_difference_in_changes_between_members_as_percent_of_their_mean_size": 52.8}}}]}